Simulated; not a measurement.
{"formula": "WSe2", "space_group": "P6_3/mmc", "property": "the gap in a hybrid that is tuned to an exact condition in this crystal", "method": {"name": "an optimally tuned hybrid, starting from the crystal as relaxed in r²SCAN+rVV10", "program": "Our DFT code; Quantum ESPRESSO 7.5 and the patched development version 8.0dev_s227 for the tuning; Wannier90 4.0.3", "run_in": "an optimally tuned hybrid with spin–orbit coupling", "in_general": "It is a PBE-based variant of Wing et al.'s hybrid (arXiv:2012.03278). Exact exchange has a share 1/ε∞ at long range. At short range it is tuned until removing an electron from a valence Wannier function costs its level's depth. Elements beyond Ni bring spin–orbit coupling. On 16 simple solids' measured cells, ours missed measured gaps by 0.13 eV on average, 0.4 at worst, allowing for omitted zero-point motion. Quantum ESPRESSO gives the energies, Wannier90 the function, pydefect the images' term and our DFT code the bands. Our own scripts find the share and the function's level and spread, and take spin–orbit coupling and off-mesh edges from a simpler hybrid.", "caveats": ["With r²SCAN's permittivity in place of a hybrid's, this version's gaps lay 0.1 eV under the published method's on average in 16 solids, and 0.3 eV under at most."]}, "notes": ["The crystal as relaxed in r²SCAN+rVV10 was calculated, with no atom moved, in a hybrid based on PBE whose share of exact exchange changes smoothly with the distance between electrons, from one value to another, and is half-way at 1.3 Å. That distance, set by a range parameter of 0.2 per bohr, is held fixed. Quantum ESPRESSO and Wannier90 tuned the share, and our DFT code gave the bands.", "None of the solids behind this hybrid's stated error has an element beyond Ba, so its error here may be larger."], "caution": "Some of these results are doubtful; see the notes after them.", "structure": {"cell": {"a": 3.3, "c": 13.149}, "sites": [["W", "2c", "1/3", "2/3", 0.25], ["Se", "4f", "1/3", "2/3", 0.6233]], "relaxed_in": "r²SCAN+rVV10", "starting_structure": "a measured one from the Crystallography Open Database"}, "values": {"band_gap_by_the_optimally_tuned_hybrid_in_eV": 1.3, "excess_of_the_least_direct_gap_over_the_band_gap_by_the_optimally_tuned_hybrid_in_eV": 0.31, "tuned_share_of_exact_exchange_at_short_range_in_%": 6.8, "spread_of_the_Wannier_function_that_it's_tuned_on_in_Å²": 4.38}, "notes_on_the_results": {"notes": ["At long range the share is 8.5%, the inverse of the electronic permittivity, which by perturbation theory in r²SCAN is 11.7, the mean of the principal values 6.3, 14.4 and 14.4. One share is a rough description of screening that differs so much by direction.", "The share at short range was tuned on a Wannier function of the topmost isolated valence bands (7 per formula unit). Of the functions nearest to W, which make up 69% of the levels near the valence top, it had the highest mean level in a first trial. Its centre is 1.59 Å from W and 2.08 Å from another W, and its spread is 4.38 Å². The functions nearest to Se make up 31%, and tuning on one of them could move the gap by a few tenths of an eV or more.", "In exact theory, taking an electron out of the highest filled level costs just that level's depth. A solid's bands are too spread out to show whether a hybrid obeys this, so it is asked of the function. In a cell of 54 atoms, with 0.14 eV added for the hole's periodic images, taking the electron out cost within 0.01 eV of the depth at a share of 7%, and 0.20 eV less than the depth at a share of 23%. A straight line through those gives the tuned share, 6.8%. An error of a tenth in the images' term would move that by 1.1 points.", "Band gap in the tuned hybrid, with spin–orbit coupling: 1.30 eV, indirect, from Γ to a point near k = (0.18, 0.18, 0). The least direct gap is 1.61 eV, at K. Without the coupling the band gap is 1.38 eV. Here k is in the reciprocal axes of the conventional cell."]}, "run_times": {"this_calculation": ["Our DFT code, r²SCAN DFPT permittivity and Born charges with their ground state (6 atoms, 128 k-points, 128-point k-mesh for the density and further k-points of its own for the field's response): 41 s on 4 vCPUs (Intel Xeon).", "pydefect, image-charge correction: 2 s on 4 vCPUs (Intel Xeon).", "Our DFT code, PBE-based global hybrid single point with band energies (6 atoms, 128 k-points, bands at 3 k-points): 20 s on 16 vCPUs (AMD EPYC).", "Our DFT code, range-separated hybrid single point (6 atoms, 128 k-points): 15 s on 16 vCPUs (AMD EPYC).", "Our DFT code, r²SCAN+SOC single point with band energies (6 atoms, 72 k-points, with a search for the band edges over many further k-points): 10 s on 16 vCPUs (Intel Xeon).", "Our DFT code, PBE-based global hybrid+SOC single point with band energies (6 atoms, 128 k-points, bands at 2 k-points): 2.6 min on 16 vCPUs (Intel Xeon 6975P-C)."]}}